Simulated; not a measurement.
{"formula": "Cs5Bi2At", "space_group": "I4/mcm", "property": "relaxed structure and formation energy", "method": {"name": "r²SCAN+rVV10", "program": "dft", "known_error": "On compounds with a large volume per atom in our tests, it missed measured formation enthalpies by 0.06 eV per atom and volumes by 1.7% on average."}, "notes": ["A learned potential took the relaxation's first steps, and DFT finished it. No distortion of lower symmetry was looked for, except any that an order of spins or orbitals brings, so the crystal may be unstable against one.", "The values with spin–orbit coupling rest on a further run, with no atom moved. All the others leave it out. In our tests on four compounds of Pb, formation energies lay 0.12 eV per atom below measured enthalpies on average without the coupling, and 0.03 below with it.", "The hull is built from a list of measured and predicted phases of these elements, in the same method. Most of those were relaxed by a learned potential and then loosely by DFT, which in a few left the potential's cell as it was.", "A label such as Cs1 counts that element's sites, in the structure's order.", "Our list of phases has no other structure of this formula, so none was compared.", "Nearly all the compounds of At from which the hull is built are copies of like elements' compounds, so a missing competing phase is likelier than usual.", "Spin–orbit coupling, left out unless a result names it, is strong in At. In our r²SCAN tests it raised four astatides' formation energies by 0.2 eV per At atom, lowered KAtF₄'s by as much, and narrowed the astatides' gaps by up to 0.9 eV.", "Astatine has no stable isotope, so this crystal is radioactive.", "Its two gaps alone don't show whether spin–orbit coupling has inverted the bands.", "Without spin–orbit coupling, the gap in r²SCAN+rVV10 of a compound of Pb, Bi or Po can be far wider than the real one, as it is in PbTe and Bi₂Te₃.", "With spin–orbit coupling a gap in r²SCAN+rVV10 is usually too narrow, unless the bands are inverted, so it needn't be nearer the real one than the gap without."], "caution": "Some of these results are doubtful; see the notes after them.", "structure": {"cell": {"a": 10.227, "c": 16.106}, "sites": [["Cs", "4c", 0, 0, 0], ["Cs", "16l", 0.1766, 0.6766, 0.1463], ["Bi", "8h", 0.3916, 0.8916, 0], ["At", "4a", 0, 0, 0.25]], "relaxed_in": "r²SCAN+rVV10", "before_relaxation": {"source": "a guess, made by putting other elements into another crystal's structure, with its cell estimated from like compounds, by learned potentials and a fit to DFT's volumes", "space_group": "I4/mcm", "cell": {"a": 10.226, "c": 17.661}, "sites": [["Cs", "4c", 0, 0, 0], ["Cs", "16l", 0.1821, 0.6821, 0.1367], ["Bi", "8h", 0.3933, 0.8933, 0], ["At", "4a", 0, 0, 0.25]]}}, "values": {"formation_energy_eV_per_atom": -0.802, "energy_above_hull_meV_per_atom": 23, "band_gap_eV": 0.56, "gap_is_direct": false, "least_direct_gap_eV": 0.78, "density_g_per_cm3": 5.1, "volume_Å3_per_atom": 52.64, "magnetic_order": "none", "formation_energy_with_spin_orbit_eV_per_atom": -0.776, "band_gap_with_spin_orbit_eV": 0.27, "least_direct_gap_with_spin_orbit_eV": 0.46, "dimensions_of_bonding": 3, "is_polar": false, "nearest_neighbours_Å": {"Bi–Bi": 3.14, "Cs–Bi": 3.81, "Cs–At": 4.03}, "neighbours": {"Cs1": "2 At at 4.03 Å, 4 Bi at 4.16 Å and 8 Cs at 4.44 Å", "Cs2": "3 Bi (2 at 3.81 and 1 at 3.90 Å), 6 Cs (1 at 3.96 and 5 at 4.44 to 4.92 Å) and 2 At at 4.12 Å", "Bi": "1 Bi at 3.14 Å and 8 Cs (4 at 3.81, 2 at 3.90 and 2 at 4.16 Å)", "At": "10 Cs (2 at 4.03 and 8 at 4.12 Å)"}, "lowest_mixture_of_other_formulas": [{"formula": "Cs2Bi", "space_group": "Pnma", "share_of_atoms": 0.75, "formation_energy_eV_per_atom": -0.561, "structure_is_by_analogy": true}, {"formula": "CsAt", "space_group": "Pm-3m", "share_of_atoms": 0.25, "formation_energy_eV_per_atom": -1.614, "structure_is_by_analogy": true}], "energy_above_that_mixture_meV_per_atom": 23}, "notes_on_the_results": {"notes": ["With a gap as narrow as this crystal's, r²SCAN+rVV10 can put the wrong valley lowest, as it does in Ge.", "The formation energy is relative to bcc Cs, rhombohedral Bi and solid At₂ (a calculated form, as the solid has never been made).", "The relaxed crystal is itself among the listed phases, one built by analogy with a form of Cs₅Bi₂I.", "No moments survive from a start with parallel spins.", "The band gap is indirect, from the zone-boundary point k = (0.5, 0.5, 0) to a point near k = (0.33, 0, 0). The least direct gap lies at a point near k = (0.36, 0, 0). Here k is in the reciprocal axes of the conventional cell."]}, "run_times": {"relaxation_and_ground_state": ["The learned potential PET-MAD, first guess at the structure, which DFT may not use (16 atoms): 10 s on 4 vCPUs (Intel Xeon).", "r²SCAN+rVV10 single point, 2 runs (16 atoms, 16 k-points): 28 s and 68 s (spin-polarised) on 4 vCPUs (AMD EPYC).", "r²SCAN+rVV10 relaxation, 3 runs (16 atoms): from 22 s (3×3×3 k-mesh, 2 steps) to 3.5 min (3×3×3 k-mesh, 19 steps) on 16 vCPUs (Intel Xeon), summing to 4.4 min.", "r²SCAN+rVV10 single point with band energies, 3 runs (16 atoms, 3×3×3 k-mesh): from 14 s (bands at 23 k-points) to 23 s (bands at 10 k-points) on 16 vCPUs, summing to 51 s.", "r²SCAN+rVV10+SOC single point with band energies, 2 runs (16 atoms, 16 k-points): 3.6 min (bands at 11 k-points) and 21 min (with a search for the band edges over many further k-points) on 16 vCPUs (Intel Xeon).", "Together these used 8.1 vCPU-hours."]}}